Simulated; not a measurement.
{"formula": "TlBa2AcO5", "space_group": "Cmc2_1", "property": "refractive index and optical absorption", "method": {"name": "r²SCAN by independent particles, moved to HSE06's gap, without excitons, local fields, phonons or spin–orbit coupling", "program": "dft", "known_error": "In our tests on 54 crystals with direct gaps over 1.2 eV, it missed the refractive index measured below the gap by 3% on average, while Abbe numbers were about a quarter too high, and absorption near the edge was often only half the measured."}, "notes": ["If p, d or f levels of Tl form a band edge, spin–orbit coupling mixes them, which can brighten a weak or forbidden transition, though not one that parity forbids.", "The onsets share the error of HSE06's gap. In our tests on 56 compounds of Tl, Pb or Bi, HSE06 without spin–orbit coupling missed the measured gap by 0.5 eV on average, and was usually too wide.", "The remaining notes are on the crystal's structure and ground state.", "The gap in r²SCAN is typically 20 to 30% too narrow, by our tests.", "With spin–orbit coupling a gap in r²SCAN is usually too narrow, so it needn't be nearer the real one than the gap without."], "caution": "Some of these results are doubtful; see the notes after them.", "values": {"refractive_index_at_long_wavelengths": 2.02, "electronic_permittivity": 4.09, "refractive_index_at_589_nm": 2.12, "refractive_index_at_589_nm_by_polarisation": {"along a": 2.1, "along b": 2.13, "along c": 2.13}, "birefringence_at_long_wavelengths": 0.021, "birefringence_at_589_nm": 0.026, "abbe_number": null, "onset_of_direct_absorption_at_1_per_μm_eV": 2.72, "onset_above_band_gap_eV": 0.4, "onset_of_direct_absorption_at_10_per_μm_eV": 3.39, "direct_absorption_at_589_nm_per_μm": 0, "efficiency_of_an_ideal_solar_cell_0.5_μm_thick_by_direct_absorption_percent": 7.2}, "structure": {"cell": {"a": 3.757, "b": 15.101, "c": 12.506}, "sites": [["Tl", "4a", 0, 0.0039, 0], ["Ba", "4a", 0, 0.3751, 0.2361], ["Ba", "4a", 0, 0.3742, 0.7493], ["Ac", "4a", 0, 0.2612, 0.4829], ["O", "4a", 0, 0.0066, 0.6703], ["O", "4a", 0, 0.1121, 0.4025], ["O", "4a", 0, 0.2186, 0.8484], ["O", "4a", 0, 0.234, 0.117], ["O", "4a", 0, 0.4291, 0.452]], "relaxed_in": "r²SCAN", "starting_structure": "a calculated one from the Alexandria database"}, "ground_state": {"method": "r²SCAN", "program": "dft", "energy_above_hull_meV_per_atom": 38, "magnetic_order": "none"}, "notes_on_the_results": {"notes": ["Every transition is moved up by 0.93 eV, which makes the least direct gap 2.64 eV, as in HSE06. The band gap in HSE06 is 2.32 eV, and without phonons nothing is absorbed between the two.", "The transition across r²SCAN's least direct gap, at Γ, is weak: its Kane energy 2|p|²/m is 0.19 eV, as a mean over polarisations (0.00 along a, 0.00 along b and 0.58 along c). The first transition at that point whose mean Kane energy is 1 eV or more lies 0.08 eV higher.", "The polarisations' onsets lie close together: their spread, from where one reaches 1 per μm to where all do, is 0.05 eV.", "Up to 10 eV, the mean ε₂, smoothed by 0.1 eV, has peaks of 1.9 at 4.1 eV and 4.6 at 9.0 eV.", "The mean index rises by 0.1124 from 656 to 486 nm, for an Abbe number of 10.0, which doesn't count, since the crystal absorbs at or near those wavelengths.", "Sunlight (AM1.5G) offers 8.6 mA/cm² above the band gap of 2.32 eV, of which a film 500 nm thick on a mirror, with no reflection at its front, absorbs 3.9 by direct transitions. With only the radiative loss of a perfect absorber with that gap, a film's efficiency would be 7.2%. With so indirect a gap a real film also absorbs with a phonon's help, as silicon does, and could be far more efficient.", "Spin–orbit coupling, which is left out, narrows the least direct gap by 0.05 eV, and may move the onsets by as much."]}, "run_times": {"this_property": ["HSE06 single point with band energies (18 atoms, 40 k-points, bands at 4 k-points): 88 s on 32 vCPUs (Intel Xeon).", "r²SCAN single point with independent-particle optics, 2 runs (18 atoms, 81 k-points): 2.0 min (1 k-point for the optics, 73 empty bands) and 29 min (113 empty bands, k·p interpolation between the k-points) on 4 vCPUs (Intel Xeon).", "Together these used 2.9 vCPU-hours."]}}